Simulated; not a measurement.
{"formula": "Nd3MnGaS7", "space_group": "P6_3", "property": "lattice thermal conductivity", "of": {"temperature_K": 300}, "method": {"name": "the phonons' Boltzmann equation with three-phonon, four-phonon and isotope scattering but none by spins, and wave-like tunnelling between branches, on forces from r²SCAN", "program": "Our DFT code, phono3py 4.13 and FourPhonon 1.3, with our own scripts for the force constants", "known_error": "In our test of r²SCAN near 300 K on 44 crystals that are bonded in three dimensions, it lay typically 13% above single crystals' measured values and 50% above polycrystals', and one in ten was off by a factor of 2. None of those was a metal or a magnet, or held hydrogen."}, "notes": ["The crystal is taken as perfectly ordered, and any mixing of its elements on one kind of site, as in a solid solution, would usually lower the conductivity, and greatly if their masses differ widely.", "The conductivity is a mean over directions, for the perfect lattice as it is at 0 K, whether or not that survives to this temperature.", "The force constants were fitted to the forces in 58 randomly displaced supercells, with Born charges found by perturbation theory in our DFT code with PBEsol+U, on the crystal as relaxed in that, with a U of 3.9 eV on Mn.", "The forces are those of the antiferromagnetic state that was calculated, at 0 K. Heat that the spins carry is left out, and so is their scattering of phonons. That scattering would lower the lattice's part, above all where the spins are disordered. In our test at 300 K, MnF₂, MnO and MnTe, and NiO and Fe₂O₃ with a U, came out at 0.7 to 1.4 times their measured conductivities, but Cr₂O₃ at 3.4 times.", "The strongest bonds set the cubic forces' share, which says little of a loosely held atom.", "The carriers' medians are weighted by the heat that each mode carries, and that of the free path needn't be the product of the other two. These medians follow whichever modes still carry the heat, so more scattering can raise them.", "Branches are counted from the lowest at each wavevector.", "The phonons' mesh has 225 wavevectors, and a listed mode's share of the heat is that of all its equivalent wavevectors together. The modes nearest Γ also stand for the longer waves that the mesh misses, so their shares, and those of the lowest frequencies, depend on the mesh.", "Tunnelling between branches is in the conductivity, and is left out of the shares of the heat and of the medians.", "The 4f levels of Nd, which scatter phonons and hold heat in a real crystal, are left out.", "An element's sites are numbered in the order in which the structure lists them.", "The heat capacity and the diffusivity too are the vibrations' alone.", "Wavevectors q are in the reciprocal axes of the conventional cell.", "Our tests of these vibrations against measurement had no crystal with a partly filled 4f shell in the core.", "The remaining notes are on the crystal's structure and ground state.", "Nd is calculated as trivalent, with its 4f electrons held in the core, so their moment and levels are left out. Its PAW file is pslibrary's, regenerated with an added f projector that was set by agreement with VASP.", "r²SCAN can choose the wrong magnetic order, or give one to a crystal that really has none."], "caution": "The crystal's structure or ground state is in some doubt; see the notes after the results.", "structure": {"cell": {"a": 10.011, "c": 6.154}, "sites": [["Nd", "6c", 0.1483, 0.3772, 0], ["Mn", "2a", 0, 0, 0.3019], ["Ga", "2b", "1/3", "2/3", 0.4212], ["S", "2b", "1/3", "2/3", 0.7854], ["S", "6c", 0.0963, 0.2375, 0.5658], ["S", "6c", 0.0953, 0.5754, 0.2711]], "relaxed_in": "r²SCAN", "starting_structure": "a calculated one from the Materials Project"}, "values": {"conductivity_W_per_m_K": 1.8, "conductivity_by_axis_W_per_m_K": {"a": 1.5, "b": 1.5, "c": 2.5}, "isotopically_pure_conductivity_W_per_m_K": 1.9, "conductivity_in_100_nm_grains_W_per_m_K": 1.3, "conductivity_by_axis_within_one_100_nm_grain_W_per_m_K": {"a": 1.0, "b": 1.0, "c": 1.7}, "frequency_below_which_heat_is_carried_in_100_nm_grains_cm-1": {"50%": 41, "90%": 108}, "percent_of_heat_by_the_lowest_three_branches_in_100_nm_grains": 71, "lattice_thermal_diffusivity_mm2_per_s": 1.1, "isochoric_heat_capacity_MJ_per_m3_K": 1.71, "heat_carriers": {"median_free_path_nm": 50, "median_speed_km_per_s": 2.4, "median_lifetime_ps": 15, "percent_of_heat_capacity_that_carries_half_the_heat": 0.41}, "frequency_below_which_heat_is_carried_cm-1": {"50%": 35, "90%": 77}, "percent_of_heat_by_frequency_cm-1": {"0 to 40": 60, "40 to 60": 23, "60 to 80": 8, "80 to 100": 2, "100 to 120": 2, "120 to 140": 1, "over 140": 5}, "percent_of_heat_by_branch": {"1": 30, "2": 24, "3": 27, "4": 2, "5": 3, "6": 2, "7 to 72": 13}, "modes_that_carry_the_most_heat": [{"branch": 3, "at": "q = (1/5, 0, 1/9)", "equivalent_wavevectors": 12, "frequency_cm-1": 45, "speed_km_per_s": 3.9, "lifetime_ps": 15, "percent_of_heat": 8.9}, {"branch": 3, "at": "q = (1/5, 0, 0)", "equivalent_wavevectors": 6, "frequency_cm-1": 35, "speed_km_per_s": 3.9, "lifetime_ps": 22, "percent_of_heat": 8.2}, {"branch": 3, "at": "q = (0, 0, 1/9)", "equivalent_wavevectors": 2, "frequency_cm-1": 25, "speed_km_per_s": 4.2, "lifetime_ps": 59, "percent_of_heat": 6.7}, {"branch": 1, "at": "q = (1/5, 0, 0)", "equivalent_wavevectors": 6, "frequency_cm-1": 21, "speed_km_per_s": 2.6, "lifetime_ps": 38, "percent_of_heat": 6.2}, {"branch": 2, "at": "q = (1/5, 0, 1/9)", "equivalent_wavevectors": 12, "frequency_cm-1": 27, "speed_km_per_s": 2.5, "lifetime_ps": 23, "percent_of_heat": 5.9}, {"branch": 1, "at": "q = (1/5, 0, 1/9)", "equivalent_wavevectors": 12, "frequency_cm-1": 21, "speed_km_per_s": 2.1, "lifetime_ps": 31, "percent_of_heat": 5.6}, {"branch": 2, "at": "q = (1/5, 0, 0)", "equivalent_wavevectors": 6, "frequency_cm-1": 22, "speed_km_per_s": 2.7, "lifetime_ps": 27, "percent_of_heat": 5.0}, {"branch": 1, "at": "q = (1/5, 0, 2/9)", "equivalent_wavevectors": 12, "frequency_cm-1": 33, "speed_km_per_s": 2.4, "lifetime_ps": 20, "percent_of_heat": 3.6}], "heat_capacity_weighted_anharmonic_linewidth_percent_of_frequency": 2.4, "cubic_forces_at_classical_thermal_displacements_percent_of_harmonic": 18, "four_phonon_percent_of_heat_carrying_phonons_scattering": 4, "tunnelling_percent_of_conductivity": 12}, "ground_state": {"method": "r²SCAN", "program": "our DFT code", "energy_above_hull_meV_per_atom": 0, "magnetic_order_without_4f_moments": "antiferromagnetic"}, "notes_on_the_results": {"notes": ["The conductivity would be 4% higher without four-phonon scattering, and unchanged in the relaxation-time approximation.", "Our own correction for the longest sound waves, which phono3py's mesh samples poorly, gives 18% of the conductivity.", "The grains' walls are taken to scatter every phonon. The conductivity in grains includes 0.22 W/(m K) of tunnelling, which was calculated again with the walls' scattering added to the modes' widths. The values by axis within one grain include tunnelling.", "Tunnelling isn't calculated again for the mean values without four-phonon scattering and with one isotope of each element, but is held at 0.22 W/(m K).", "By the fitted force constants, the lowest optical mode at Γ is 50 cm⁻¹, moving the atoms mostly perpendicular to c, with 84% of its kinetic energy on Nd and 15% on S; and the lowest mode of the waves that double the cell, at M, is 42 cm⁻¹, moving the atoms mostly perpendicular to c, with 72% of its kinetic energy on Nd and 20% on S (11% on S3). A mode can be low because its atoms are heavy, so these shares needn't show which atom is held most loosely.", "A separate calculation of its harmonic spectrum, by frozen waves, found no imaginary mode at its own wavevectors.", "The remaining notes are on the crystal's structure and ground state.", "Without a U, the gap in r²SCAN of a compound with moments on an open d shell can be several times too narrow."]}, "run_times": {"this_property": ["Drawing of randomly displaced supercells: 5 s on 4 vCPUs (Intel Xeon).", "Our DFT code, r²SCAN single point, 62 runs (spin-polarised): from 24 s (72 atoms, 4 k-points) to 3.4 min (120 atoms, 12 k-points) on 16 vCPUs (AMD EPYC), summing to 51 min.", "Our DFT code, PBEsol+U single point (24 atoms, 36 k-points, spin-polarised): 65 s on 4 vCPUs (AMD EPYC).", "Our DFT code, PBEsol+U single point (24 atoms, 96 k-points, spin-polarised): 33 s on 16 vCPUs (AMD EPYC).", "Our DFT code, PBEsol+U relaxation (24 atoms, 36 k-points, spin-polarised, 8 steps): 2.4 min on 16 vCPUs (AMD EPYC).", "Our DFT code, PBEsol+U single point with band energies, 3 runs (24 atoms, 96 k-points, spin-polarised): from 88 s (bands at 51 k-points) to 1.9 min (bands at 98 k-points) on 16 vCPUs (AMD EPYC), summing to 4.9 min.", "Our DFT code, PBEsol+U DFPT permittivity and Born charges with their ground state (24 atoms, 45 k-points, 288-point k-mesh for the field's response in a reduced basis, spin-polarised): 6.4 min on 32 vCPUs (Intel Xeon).", "phono3py and FourPhonon, phonon Boltzmann transport with three-phonon scattering and randomly sampled four-phonon processes, after a fit of force constants to given forces (24 atoms, 225 three-phonon q-points): 3.8 min on 16 vCPUs (AMD EPYC).", "Together these used 20 vCPU-hours."]}}